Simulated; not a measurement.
{"formula": "Ag2SO4", "space_group": "I-42m", "property": "lattice thermal conductivity", "of": {"temperature_K": 600}, "method": {"name": "the phonons' Boltzmann equation with three-phonon, four-phonon and isotope scattering, and wave-like tunnelling between branches, on forces from r²SCAN", "program": "The DFT code, phono3py 4.13 and FourPhonon 1.3, with our own scripts for the force constants", "known_error": "In our tests near 300 K, some in PBEsol, crystals that were too anharmonic for this method or had imaginary modes came out at 0.3 to 4 times the measured value."}, "notes": ["The crystal is taken as perfectly ordered, and any mixing of its elements on one kind of site, as in a solid solution, would usually lower the conductivity, and greatly if their masses differ widely.", "Wavevectors q are in the reciprocal axes of the conventional cell.", "The remaining notes are on the crystal's structure and ground state.", "r²SCAN puts Cu's and Ag's filled d levels too high, so such a compound's gap is typically 0.8 to 1.5 eV too narrow, and can close."], "caution": "Some of these results are doubtful; see the notes after them.", "structure": {"cell": {"a": 5.953, "c": 5.959}, "sites": [["Ag", "4d", 0, 0.5, 0.25], ["S", "2a", 0, 0, 0], ["O", "8i", 0.1459, 0.1459, 0.141]], "relaxed_in": "r²SCAN", "starting_structure": "a calculated one from the Alexandria database"}, "values": {"conductivity_W_per_m_K": null}, "ground_state": {"method": "r²SCAN", "program": "dft", "energy_above_hull_meV_per_atom": 26, "magnetic_order": "none"}, "notes_on_the_results": {"notes": ["The conductivity isn't settled, since at 600 K the calculated widths of its phonons are on average 59.0% of their frequencies, counting none as over 100%, and we trust this perturbation theory only up to 8%. Without four-phonon scattering, whose calculated rates are unsure once they are so high, the mean width would be 16.6%. The fitted force constants give no imaginary phonon.", "The solution itself came to 1.44 W/(m K), as a mean over directions. That and the figures below may be far off, and count as no values. In our tests, crystals that were too anharmonic mostly came out at 0.4 to 0.9 times their measured conductivities, but CuI at 4 times. The force constants were fitted to the forces in 148 randomly displaced supercells, with Born charges found by perturbation theory with r²SCAN.", "By direction, the solution came to 1.52 W/(m K) in the plane of a and b, and 1.29 along c.", "The heat capacity is 2.45 MJ/(m³ K). In displacements as large as classical thermal motion's, the cubic forces are 21% of the harmonic ones. The strongest bonds set that figure, which says little of a loosely held atom. Over all the modes, most of which carry little heat, the phonons' widths are on average 59.0% of their frequencies, and would be 16.6% without four-phonon scattering. Four-phonon collisions make 57% of the scattering of those that carry the heat.", "Half of the heat is carried by phonons below 35 cm⁻¹, and nine tenths below 240, in a spectrum that reaches 1122 and whose widest gap runs from 621 to 949. Half is carried by free paths of over 0.46 nm, in modes that hold 1.9% of the heat capacity. Half is carried by phonons that are faster than 1.5 km/s, and half by those that live longer than 0.33 ps. These medians follow whichever modes still carry the heat, so more scattering can raise them.", "By frequency, in steps of 100 cm⁻¹ from zero, the shares of the heat are 71, 14, 9, 0, 0 and 3%, with 3% above 600. By branch, counted from the lowest at each wavevector, the first 6 carry 27, 23, 16, 1, 1 and 0%, and the other 15 together 32%.", "These are the 8 modes with the largest shares of the heat on this mesh of 1,458 wavevectors, each with its number of equivalent wavevectors, its frequency, speed and lifetime, and their joint share: branch 1 at q = (1/9, 0, 0), ×4, 3 cm⁻¹, 1.5 km/s, 10 ps, 5.1%; branch 3 at q = (1/9, 0, 1/9), ×8, 33 cm⁻¹, 4.2 km/s, 0.54 ps, 3.8%; branch 3 at q = (1/9, 0, 0), ×4, 30 cm⁻¹, 4.7 km/s, 0.64 ps, 3.3%; branch 3 at q = (1/9, 1/9, 1/9), ×8, 42 cm⁻¹, 3.9 km/s, 0.36 ps, 1.9%; branch 1 at q = (1/9, 0, 1/9), ×8, 11 cm⁻¹, 1.3 km/s, 2.9 ps, 1.9%; branch 2 at q = (2/9, 1/9, 1/9), ×16, 26 cm⁻¹, 2.1 km/s, 0.75 ps, 1.9%; branch 2 at q = (1/9, 0, 0), ×4, 7 cm⁻¹, 0.89 km/s, 10 ps, 1.9%; branch 2 at q = (1/9, 1/9, 1/9), ×8, 19 cm⁻¹, 2.0 km/s, 1.3 ps, 1.9%. The modes nearest Γ also stand for the longer waves that the mesh misses, so their shares, and those of the lowest frequencies, depend on the mesh. The four-phonon rates are sampled at random, so the lifetime and share of a mode that is scattered mostly that way can be far off.", "It would be 16% higher without four-phonon scattering, the same with one isotope of each element, and the same by relaxation times. Tunnelling between modes gives 94% of it, or 1.4 W/(m K), which is left out of the shares of the heat above. In grains of 100 nm, whose walls scatter every phonon, it is 1.44 W/(m K), or 100% as much. That includes 1.4 W/(m K) of tunnelling, which was calculated again with the walls' scattering added to the modes' widths. Of the heat in those grains, tunnelling aside, half is carried below 36 cm⁻¹ and nine tenths below 243, and the lowest three branches carry 65%. With tunnelling, the conductivity within such a grain is 1.51 W/(m K) along a, 1.51 along b and 1.29 along c. Tunnelling isn't calculated again for the mean values without four-phonon scattering and with one isotope of each element, but is held at 1.4 W/(m K).", "By the fitted force constants, the lowest optical mode at Γ is 49 cm⁻¹, moving the atoms mostly along c, with 49% of its kinetic energy on O, 31% on Ag and 20% on S; and the lowest mode of the waves that double the cell, at the zone-boundary point q = (0, 0, 1), is 22 cm⁻¹, moving the atoms mostly along c, with 100% of its kinetic energy on Ag. Under 40 cm⁻¹ the fit can be off by tens of cm⁻¹, and can hide a weak instability. A mode can be low because its atoms are heavy, so these shares needn't show which atom is held most loosely.", "At 600 K its phonons are strongly damped. Heat then also shifts their frequencies, which is left out, and can change the value by a third or more. The widths and the four-phonon share may be too high, and the conductivity too low, since the crystal has stiff bonds, with phonons up to 1122 cm⁻¹, and where such bonds swing, as in a molecular ion, this method can overstate four-phonon scattering.", "A separate calculation of its harmonic spectrum, by frozen waves, found no imaginary mode at its own wavevectors.", "The remaining notes are on the crystal's structure and ground state.", "The crystal lies 26 meV per atom above another structure of this formula, one from the Materials Project in space group Fddd."]}, "run_times": {"this_property": ["Drawing of randomly displaced supercells: 1 s on 4 vCPUs (AMD EPYC).", "r²SCAN single point, 122 runs: from 7 s (21 atoms, 16 k-points) to 24 s (35 atoms, 12 k-points) on 4 vCPUs (AMD EPYC), summing to 29 min.", "r²SCAN single point, 30 runs (35 atoms): from 7 s (16 k-points) to 17 s (36 k-points) on 16 vCPUs (AMD EPYC), summing to 4.8 min.", "r²SCAN DFPT permittivity and Born charges with their ground state (7 atoms, 192 k-points, further k-points of its own for the field's response): 28 s on 4 vCPUs (AMD EPYC).", "phono3py and FourPhonon, phonon Boltzmann transport with three-phonon scattering and randomly sampled four-phonon processes, after a fit of force constants to given forces (7 atoms, 1,458 three-phonon q-points): 3.5 min on 16 vCPUs (AMD EPYC).", "Together these used 4.1 vCPU-hours."]}}